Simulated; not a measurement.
{"formula": "BaLa2In2Se7", "space_group": "Pbam", "property": "an insulator's quasiparticle gap, as photoemission measures it", "method": {"name": "G₀W₀, starting from the crystal as relaxed in r²SCAN+rVV10", "program": "dft", "settings": {"start": "PBE"}, "as_run": ["G₀W₀ from PBE, by the DFT code, on the structure that r²SCAN+rVV10 relaxed in the DFT code, with the screening's full dependence on frequency and without spin–orbit coupling or phonons."], "by_quantity": ["band gap, least direct gap: G₀W₀ from PBE"], "in_general": "One step of many-body perturbation theory corrects a starting functional's band edges for screened exchange and correlation. Excitons, phonons and spin–orbit coupling, which usually lower absorption edges, are left out. Started from r²SCAN it averaged 0.1 eV above 24 simple solids' measured gaps, and started from HSE06 0.3, scattering by 0.2. From r²SCAN, shallow filled d levels left gaps too narrow, by 1.4 eV in CuCl and 0.5 in ZnO, probably partly because our basis is incomplete. The DFT code calculates the quasiparticle levels. Our own scripts extrapolate them in plane waves and k-points, interpolate the corrections onto the crystal's denser bands, and for heavy atoms may estimate spin–orbit coupling from its effect in r²SCAN.", "caveats": ["One step of GW depends on its start. From PBE it usually leaves gaps too narrow, most with shallow filled d levels, or where it more than doubles PBE's gap."]}, "notes": ["G₀W₀ from PBE, by the DFT code, on the structure that r²SCAN+rVV10 relaxed in the DFT code, with the screening's full dependence on frequency and without spin–orbit coupling or phonons."], "structure": {"cell": {"a": 12.138, "b": 12.955, "c": 4.207}, "sites": [["Ba", "2a", 0, 0, 0], ["La", "4g", 0.1184, 0.3566, 0], ["In", "4h", 0.2132, 0.6207, 0.5], ["Se", "2d", 0, 0.5, 0.5], ["Se", "4g", 0.1409, 0.717, 0], ["Se", "4h", 0.08, 0.1939, 0.5], ["Se", "4h", 0.2109, 0.9344, 0.5]], "relaxed_in": "r²SCAN+rVV10", "starting_structure": "a calculated one from the Open Quantum Materials Database"}, "values": {"band_gap_by_G₀W₀_from_PBE_in_eV": 1.64, "least_direct_gap_by_G₀W₀_from_PBE_in_eV": 1.64, "excess_of_the_least_direct_gap_over_the_band_gap_by_G₀W₀_from_PBE_in_eV": 0}, "notes_on_the_results": {"notes": ["Band gap by G₀W₀: 1.64 eV, direct, at Γ.", "In PBE, G₀W₀'s two edge states lie 0.79 eV apart. With bare exact exchange in place of PBE's exchange and correlation they would lie 6.3 eV apart, so screening takes back 4.6 eV. The quasiparticles' weights Z are 0.76 at the top and 0.78 at the bottom.", "Convergence: 32 k-points, with the screening and the empty bands cut off at 100 eV, give an unconverged 1.52 eV. Extrapolating the mesh, from 10 and 32 points, changes that by +0.02 eV. Extrapolating the basis, by runs with harder PAW files and cutoffs of up to 260 eV on a coarser mesh, and by a remainder that is fitted to higher cutoffs in small cells, changes it by +0.10 eV. The numerical error is about ±0.06 eV, mostly from the basis.", "Spin–orbit coupling narrows r²SCAN's gap by 0.06 eV."], "on_the_method": {"caveats": ["The numerical error is about ±0.06 eV, mostly from the basis."], "uncertainty_of_the_calculation": {"band gap": "0.06 eV"}}}, "run_times": {"this_calculation": ["G₀W₀@PBE quasiparticle energies with their ground state, 4 runs (24 atoms): from 4.6 min (2 k-points, 1,802 bands, 105 eV screening cutoff) to 36 min (2 k-points, 3,370 bands, 165 eV screening cutoff) on 16 vCPUs, summing to 86 min.", "G₀W₀@PBE quasiparticle energies with their ground state (24 atoms, 2 k-points, 1,672 bands, 100 eV screening cutoff): 20 min on 4 vCPUs (Intel Xeon).", "G₀W₀@PBE quasiparticle energies with their ground state, 2 runs (24 atoms): 50 min (2 k-points, 6,483 bands, 260 eV screening cutoff) and 2.0 h (32 k-points, 1,672 bands, 100 eV screening cutoff) on 60 vCPUs (AMD EPYC).", "r²SCAN+rVV10 single point with band energies (24 atoms, 20 k-points, bands at 3 k-points): 42 s on 4 vCPUs (Intel Xeon).", "r²SCAN+rVV10 single point with band energies (24 atoms, 20 k-points, bands at 5 k-points): 7 s on 16 vCPUs (AMD EPYC).", "r²SCAN single point (24 atoms, 20 k-points): 43 s on 4 vCPUs (Intel Xeon).", "r²SCAN single point (24 atoms, 81 k-points): 14 s on 16 vCPUs (AMD EPYC).", "r²SCAN single point with band energies (24 atoms, 20 k-points, bands at 54 k-points): 23 s on 16 vCPUs (AMD EPYC).", "r²SCAN single point with band energies (24 atoms, 20 k-points, bands at 4 k-points): 41 s on 4 vCPUs (Intel Xeon).", "r²SCAN+SOC single point with band energies (24 atoms, 20 k-points, with a search for the band edges over many further k-points): 85 s on 16 vCPUs (AMD EPYC).", "Together these used 194 vCPU-hours."]}}